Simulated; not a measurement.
{"formula": "Bi2CoRuO8", "space_group": "Cmmm", "property": "lattice thermal conductivity", "of": {"temperature_K": 600}, "method": {"name": "the phonons' Boltzmann equation with three-phonon, four-phonon and isotope scattering but none by electrons or spins, and wave-like tunnelling between branches, on forces from r²SCAN+U", "program": "The DFT code, phono3py 4.13 and FourPhonon 1.3, with our own scripts for the force constants", "known_error": "In our test of r²SCAN near 300 K on 7 crystals with such strongly damped phonons, it was typically a factor of 1.4 from the measured value, and mostly too low. None of those was a metal or a magnet, or held hydrogen."}, "notes": ["The crystal is taken as perfectly ordered, and any mixing of its elements on one kind of site, as in a solid solution, would usually lower the conductivity, and greatly if their masses differ widely.", "The conductivity is a mean over directions, for the perfect lattice as it is at 0 K, whether or not that survives to this temperature.", "The force constants were fitted to the forces in 58 randomly displaced supercells, without the long-range forces of Born charges, for which the crystal's gap in r²SCAN+U is too narrow.", "The strongest bonds set the cubic forces' share, which says little of a loosely held atom.", "The carriers' medians are weighted by the heat that each mode carries, and that of the free path needn't be the product of the other two. These medians follow whichever modes still carry the heat, so more scattering can raise them.", "Branches are counted from the lowest at each wavevector.", "The phonons' mesh has 686 wavevectors, and a listed mode's share of the heat is that of all its equivalent wavevectors together. The modes nearest Γ also stand for the longer waves that the mesh misses, so their shares, and those of the lowest frequencies, depend on the mesh.", "Tunnelling between branches is in the conductivity, and is left out of the shares of the heat and of the medians.", "As calculated, the crystal has no gap, or one of under 0.1 eV. Heat that electrons carry, which is most of a good metal's, is left out, and so is their scattering of phonons.", "The heat capacity and the diffusivity too are the vibrations' alone.", "Wavevectors q are in the reciprocal axes of the conventional cell.", "The vibrations are calculated without spin–orbit coupling, which can shift them with such heavy atoms.", "The remaining notes are on the crystal's structure and ground state.", "The magnetic orders were compared without spin–orbit coupling, which is strong on Ru, and can change which is lowest.", "r²SCAN+U can choose the wrong magnetic order, or give one to a crystal that really has none."], "caution": "Some of these results are doubtful; see the notes after them.", "values": {"conductivity_W_per_m_K": 5.6, "conductivity_by_axis_W_per_m_K": {"a": 5.8, "b": 5.0, "c": 5.8}, "isotopically_pure_conductivity_W_per_m_K": 5.6, "conductivity_in_100_nm_grains_W_per_m_K": 4.2, "conductivity_by_axis_within_one_100_nm_grain_W_per_m_K": {"a": 4.3, "b": 3.9, "c": 4.4}, "frequency_below_which_heat_is_carried_in_100_nm_grains_cm-1": {"50%": 85, "90%": 192}, "percent_of_heat_by_the_lowest_three_branches_in_100_nm_grains": 59, "lattice_thermal_diffusivity_mm2_per_s": 1.8, "isochoric_heat_capacity_MJ_per_m3_K": 3.16, "heat_carriers": {"median_free_path_nm": 19, "median_speed_km_per_s": 2.9, "median_lifetime_ps": 5.6, "percent_of_heat_capacity_that_carries_half_the_heat": 1.2}, "frequency_below_which_heat_is_carried_cm-1": {"50%": 67, "90%": 170}, "percent_of_heat_by_frequency_cm-1": {"0 to 25": 13, "25 to 50": 21, "50 to 75": 20, "75 to 100": 19, "100 to 125": 9, "125 to 150": 4, "150 to 175": 4, "175 to 200": 3, "200 to 225": 2, "over 225": 5}, "percent_of_heat_by_branch": {"1": 26, "2": 23, "3": 18, "4": 9, "5": 7, "6": 2, "7 to 36": 14}, "modes_that_carry_the_most_heat": [{"branch": 2, "at": "q = (1/7, 0, 0)", "equivalent_wavevectors": 2, "frequency_cm-1": 24, "speed_km_per_s": 3.2, "lifetime_ps": 96, "percent_of_heat": 2.9}, {"branch": 2, "at": "q = (0, 0, 1/7)", "equivalent_wavevectors": 2, "frequency_cm-1": 23, "speed_km_per_s": 3.2, "lifetime_ps": 80, "percent_of_heat": 2.3}, {"branch": 1, "at": "q = (0, 1/7, 1/7)", "equivalent_wavevectors": 4, "frequency_cm-1": 27, "speed_km_per_s": 2.9, "lifetime_ps": 53, "percent_of_heat": 2.2}, {"branch": 1, "at": "q = (1/7, 0, 0)", "equivalent_wavevectors": 2, "frequency_cm-1": 15, "speed_km_per_s": 2.1, "lifetime_ps": 170, "percent_of_heat": 2.1}, {"branch": 1, "at": "q = (0, 1/7, 0)", "equivalent_wavevectors": 2, "frequency_cm-1": 14, "speed_km_per_s": 2.0, "lifetime_ps": 180, "percent_of_heat": 2.1}, {"branch": 3, "at": "q = (0, 0, 1/7)", "equivalent_wavevectors": 2, "frequency_cm-1": 46, "speed_km_per_s": 6.3, "lifetime_ps": 18, "percent_of_heat": 2.0}, {"branch": 1, "at": "q = (1/7, 1/7, 1/7)", "equivalent_wavevectors": 8, "frequency_cm-1": 35, "speed_km_per_s": 2.8, "lifetime_ps": 26, "percent_of_heat": 1.8}, {"branch": 1, "at": "q = (1/7, 1/7, 0)", "equivalent_wavevectors": 4, "frequency_cm-1": 31, "speed_km_per_s": 3.0, "lifetime_ps": 32, "percent_of_heat": 1.4}], "heat_capacity_weighted_anharmonic_linewidth_percent_of_frequency": 4.1, "cubic_forces_at_classical_thermal_displacements_percent_of_harmonic": 22, "four_phonon_percent_of_heat_carrying_phonons_scattering": 11, "tunnelling_percent_of_conductivity": 8}, "structure": {"cell": {"a": 6.673, "b": 6.637, "c": 6.667}, "sites": [["Bi", "4k", 0, 0, 0.247], ["Co", "2b", 0.5, 0, 0], ["Ru", "2c", 0.5, 0, 0.5], ["O", "4g", 0.2044, 0, 0], ["O", "4h", 0.2072, 0, 0.5], ["O", "8n", 0, 0.3181, 0.2653]], "relaxed_in": "r²SCAN+U (U = 2.3 eV on Co)", "starting_structure": "a calculated one from the Alexandria database"}, "ground_state": {"method": "r²SCAN+U", "program": "dft", "energy_above_hull_meV_per_atom": 76, "magnetic_order": "antiferromagnetic"}, "notes_on_the_results": {"notes": ["The forces are those of the antiferromagnetic state that was calculated, at 0 K. Its spins or orbitals then have less symmetry than the crystal, so the fit averages the force constants over their domains, and misses the harmonic forces by 2.2%. Heat that the spins carry is left out, and so is their scattering of phonons. That scattering would lower the lattice's part, above all where the spins are disordered. In our test at 300 K, MnF₂, MnO and MnTe, and NiO and Fe₂O₃ with a U, came out at 0.7 to 1.4 times their measured conductivities, but Cr₂O₃ at 3.4 times.", "The conductivity would be 12% higher without four-phonon scattering, and unchanged in the relaxation-time approximation.", "Our own correction for the longest sound waves, which phono3py's mesh samples poorly, gives 11% of the conductivity.", "The grains' walls are taken to scatter every phonon. The conductivity in grains includes 0.44 W/(m K) of tunnelling, which was calculated again with the walls' scattering added to the modes' widths. The values by axis within one grain include tunnelling.", "Tunnelling isn't calculated again for the mean values without four-phonon scattering and with one isotope of each element, but is held at 0.43 W/(m K).", "By the fitted force constants, the lowest optical mode at Γ is 63 cm⁻¹, moving the atoms mostly along a, with 93% of its kinetic energy on Bi; and the lowest mode of the waves that double the cell, at the zone-boundary point q = (1, 0, 0), is 44 cm⁻¹, moving the atoms mostly along a, with 85% of its kinetic energy on Bi and 15% on O. A mode can be low because its atoms are heavy, so these shares needn't show which atom is held most loosely.", "At 600 K its phonons are strongly damped. Heat then also shifts their frequencies, which is left out, and can change the value by a third or more.", "A separate calculation of its harmonic spectrum, by frozen waves, found no imaginary mode at its own wavevectors.", "The remaining notes are on the crystal's structure and ground state.", "In its magnetic order, a distortion shifts atoms by up to 0.03 Å, which is averaged out in the structure that is given.", "The crystal has moments on Ru, which has no U, and in our tests on such compounds so narrow a gap in r²SCAN+U was typically a seventh of HSE06's."]}, "run_times": {"this_property": ["Drawing of randomly displaced supercells: 2 s on 4 vCPUs (Intel Xeon).", "r²SCAN+U single point, 62 runs (spin-polarised): from 72 s (72 atoms, 3×3×3 k-mesh) to 20 min (120 atoms, 48 k-points) on 16 vCPUs, summing to 4.6 h.", "phono3py and FourPhonon, phonon Boltzmann transport with three-phonon scattering and randomly sampled four-phonon processes, after a fit of force constants to given forces (12 atoms, 686 three-phonon q-points): 3.5 min on 16 vCPUs (Intel Xeon).", "Together these used 75 vCPU-hours."]}}